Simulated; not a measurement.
{"formula": "Cs2K3OsO6", "space_group": "C2/m", "property": "relaxed structure and formation energy", "method": {"name": "r²SCAN", "program": "dft", "known_error": "On oxides and halides in our tests, it missed measured formation enthalpies by 0.07 eV per atom and volumes by 1% on average. Its competing phases and elements may have used any of our builds. Put on one zero, their energies agreed within 0.13 meV per atom in nine of ten, but about one magnetic run in fifty ended in another state."}, "notes": ["A learned potential took the relaxation's first steps, and DFT finished it. No distortion of lower symmetry was looked for, except any that an order of spins or orbitals brings, so the crystal may be unstable against one.", "The values with spin–orbit coupling rest on a further run, with no atom moved and the spins started along c. All the others leave it out.", "The hull is built from a list of measured and predicted phases of these elements, in the same method. Most of those were relaxed by a learned potential and then loosely by DFT, which in a few left the potential's cell as it was.", "In our tests the cohesive energies of 22 transition metals missed by 0.4 eV per atom on average, and a compound carries its elements' errors in proportion.", "A label such as K1 counts that element's sites, in the structure's order.", "The formation energy is relative to bcc Cs, bcc K, hcp Os and O₂ molecules.", "Our list of phases has no other structure of this formula, so none was compared.", "Its gap is called direct or indirect in the zone of the magnetic cell, which is twice as large as the crystal's primitive cell and folds its bands.", "The magnetic orders were compared without spin–orbit coupling, which is strong on Os, and can change which is lowest.", "r²SCAN can choose the wrong magnetic order, or give one to a crystal that really has none."], "caution": "Some of these results are doubtful; see the notes after them.", "structure": {"cell": {"a": 6.791, "b": 12.009, "c": 6.145, "beta": 111.74}, "sites": [["Cs", "4g", 0, 0.1695, 0], ["K", "2c", 0, 0, 0.5], ["K", "4h", 0, 0.3512, 0.5], ["Os", "2b", 0, 0.5, 0], ["O", "4i", 0.3326, 0, 0.1814], ["O", "8j", 0.1787, 0.3868, 0.2005]], "relaxed_in": "r²SCAN", "before_relaxation": {"source": "a calculated one from the Alexandria database", "space_group": "C2/m", "cell": {"a": 6.858, "b": 12.185, "c": 6.307, "beta": 112.08}, "sites": [["Cs", "4g", 0, 0.1707, 0], ["K", "2c", 0, 0, 0.5], ["K", "4h", 0, 0.3566, 0.5], ["Os", "2b", 0, 0.5, 0], ["O", "4i", 0.3259, 0, 0.1797], ["O", "8j", 0.1772, 0.388, 0.1986]]}}, "values": {"formation_energy_eV_per_atom": -1.486, "energy_above_hull_meV_per_atom": 29, "cohesive_energy_eV_per_atom": 3.91, "band_gap_eV": 0.24, "gap_is_direct": false, "least_direct_gap_eV": 0.28, "density_g_per_cm3": 4.77, "volume_Å3_per_atom": 19.4, "magnetic_order": "antiferromagnetic", "kind_of_order_is_decided_in_this_method": true, "net_moment_μB_per_formula_unit": 0.0, "formation_energy_with_spin_orbit_eV_per_atom": -1.49, "band_gap_with_spin_orbit_eV": 0.22, "dimensions_of_bonding": 3, "is_polar": false, "nearest_neighbours_Å": {"Os–O": 1.86, "K–O": 2.58, "Cs–O": 2.94}, "neighbours": {"Cs": "6 O (2 at 2.94 and 4 at 2.95 Å)", "K1": "6 O (4 at 2.65 and 2 at 3.49 Å) [2 more O at 3.95 Å]", "K2": "4 O (2 at 2.58 and 2 at 2.59 Å) [KO₄, all to one side, with angles of 62, 92, 104 and 161°]", "Os": "6 O (2 at 1.86 and 4 at 1.93 Å) [OsO₆ octahedron]", "O1": "1 Os at 1.86 Å, 3 K (2 at 2.58 and 1 at 3.49 Å) and 2 Cs at 2.94 Å", "O2": "1 Os at 1.93 Å, 2 K at 2.59 and 2.65 Å and 2 Cs at 2.95 Å"}, "shortest_distances_of_other_pairs_Å": {"K–Os": 3.55, "K–K": 3.57, "Cs–K": 3.65, "Cs–Cs": 3.91, "Cs–Os": 3.96}, "lowest_mixture_of_other_formulas": [{"formula": "K5OsO6", "space_group": "C2/m", "share_of_atoms": 0.333, "formation_energy_eV_per_atom": -1.544, "structure_is_by_analogy": true}, {"formula": "Cs4OsO6", "space_group": "R-3c", "share_of_atoms": 0.306, "formation_energy_eV_per_atom": -1.541, "structure_is_from": "Alexandria"}, {"formula": "K4OsO5", "space_group": "P-1", "share_of_atoms": 0.278, "formation_energy_eV_per_atom": -1.57, "structure_is_by_analogy": true}, {"formula": "Cs2O", "space_group": "R-3m", "share_of_atoms": 0.083, "formation_energy_eV_per_atom": -1.115, "structure_is_from": "the Materials Project"}], "energy_above_that_mixture_meV_per_atom": 29}, "notes_on_the_results": {"notes": ["Spin–orbit coupling changes the gap by at most a third, and on average narrows the direct gaps by under a third of the least one, so the bands are taken not to be inverted by it.", "Without a U, the gap in r²SCAN of a compound with moments on an open d shell can be several times too narrow."]}, "run_times": {"relaxation_and_ground_state": ["The learned potential PET-MAD, first guess at the structure, which DFT may not use (12 atoms): 11 s on 4 vCPUs (Intel Xeon).", "r²SCAN single point, 2 runs (12 atoms): 9 s (120 k-points, light settings) and 47 s (40 k-points, spin-polarised) on 4 vCPUs (Intel Xeon).", "r²SCAN single point, 14 runs (spin-polarised): from 8 s (12 atoms, 160 k-points, light settings) to 68 s (24 atoms, 240 k-points) on 16 vCPUs (Intel Xeon), summing to 5.1 min.", "r²SCAN relaxation (12 atoms, 180 k-points, spin-polarised, 9 steps): 68 s on 16 vCPUs (Intel Xeon).", "r²SCAN single point with band energies, 4 runs (24 atoms, spin-polarised): from 15 s (30 k-points, bands at 13 k-points) to 1.7 min (240 k-points, bands at 116 k-points) on 16 vCPUs (Intel Xeon), summing to 4.2 min.", "r²SCAN+SOC single point with band energies, 2 runs (24 atoms, 30 k-points): 58 s (with a search for the band edges over many further k-points) and 1.7 min (bands at 13 k-points) on 16 vCPUs (Intel Xeon).", "Together these used 3.6 vCPU-hours."]}}